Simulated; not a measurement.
{"formula": "MgFeIn4", "space_group": "Pmma", "property": "Bader charges", "method": {"name": "r²SCAN, with Bader's analysis of the density", "program": "our DFT code", "known_error": "In our tests on over 100 crystals, our DFT code's and VASP's mean charges of an element differed by 0.01 e in the median, and by about 0.3 e at most, in perchlorates, where our DFT code's match a calculation with all the electrons."}, "notes": ["Sites are numbered by element in the order of the structure's list, and are given only where an element's atoms differ by 0.05 e or more.", "A Bader charge is not an oxidation state: in a salt it's usually smaller, and in an alloy it also counts how the atoms share the space.", "Our own script averages the atoms' charges, and gives any maximum of the density on a bond between two like atoms of a non-metal or metalloid to those atoms.", "Electrons between the atoms, as in an electride, count as an atom's unless the density has a maximum there.", "The remaining notes are on the crystal's structure and ground state.", "r²SCAN puts the magnetic metals Cr, Fe and Co too low in energy beside many of their compounds, so one that has been made can seem unstable, most of all where that element is among its competing phases.", "r²SCAN can give a metal moments that are too large, or that the real one lacks, and can choose the wrong order."], "caution": "The crystal's structure or ground state is in some doubt; see the notes after the results.", "structure": {"cell": {"a": 9.065, "b": 3.984, "c": 7.331}, "sites": [["Mg", "2e", 0.25, 0, 0.4296], ["Fe", "2e", 0.25, 0, 0.8138], ["In", "2a", 0, 0, 0], ["In", "2f", 0.25, 0.5, 0.0994], ["In", "4j", 0.0682, 0.5, 0.6796]], "relaxed_in": "r²SCAN", "starting_structure": "a guess, made by putting other elements into a known structure and scaling its cell"}, "values": {"mean_charges_e": {"Mg": 1.41, "Fe": -0.42, "In": -0.25}, "charges_of_unlike_sites_e": {"In1": -0.02, "In2": -0.45, "In3": -0.26}, "mean_basin_volumes_Å3": {"Mg": 9.5, "Fe": 17.4, "In": 26.4}}, "ground_state": {"method": "r²SCAN", "program": "our DFT code", "energy_above_hull_meV_per_atom": 115, "magnetic_order": "antiferromagnetic"}, "notes_on_the_results": {"notes": ["The remaining notes are on the crystal's structure and ground state.", "The crystal's relaxation moved far from the starting structure."]}, "run_times": {"this_property": ["Our DFT code, r²SCAN single point with Bader charges (12 atoms, 320 k-points, spin-polarised): 1.7 min on 16 vCPUs (AMD EPYC)."]}}